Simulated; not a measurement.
{"formula": "GaSb", "space_group": "F-43m", "property": "the elastic constants, and the bulk, shear and Young's moduli", "method": {"name": "small strains, starting from the crystal as relaxed in PBE", "program": "our DFT code", "run_in": "PBE", "as_run": ["Our DFT code strained the relaxed crystal, in PBE."], "in_general": "The cell is strained slightly along each independent direction, its atoms are relaxed, and the elastic constants are read from the stresses, in the ground state's own method and magnetic order. The moduli are Hill's means for a dense polycrystal at 0 K. They say how a perfect crystal gives at first, and nothing of when it yields or breaks. Our DFT code, VASP or ABINIT gives the forces and stresses, and our own scripts fit the constants to them. Outside our DFT code they also relax the atoms, and they correct VASP's stress for its cutoff."}, "notes": ["Our DFT code strained the relaxed crystal, in PBE."], "values": {"bulk_modulus_in_GPa": 45, "shear_modulus_in_GPa": 29, "Young's_modulus_in_GPa": 72}, "structure": {"cell": {"a": 6.213}, "sites": [["Ga", "4a", 0, 0, 0], ["Sb", "4c", 0.25, 0.25, 0.25]], "relaxed_in": "PBE", "starting_structure": "a calculated one from the Materials Project"}, "notes_on_the_results": {"notes": ["Elastic constants in GPa (atoms relaxed under strains of about 2%): C₁₁ = 72.4, C₁₂ = 30.9, C₄₄ = 36.9.", "A polycrystal, by Hill's mean: bulk modulus 44.7 GPa, shear modulus 29.3 GPa, Young's modulus 72.1 GPa, Poisson's ratio 0.23."]}, "run_times": {"this_calculation": ["Our DFT code, PBE relaxation in a fixed cell for the elastic constants, 2 runs (2 atoms, 19×19×19 k-mesh, 3 steps): 16 to 37 s each on 16 vCPUs (Intel Xeon)."]}}